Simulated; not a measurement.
{"formula": "MnRhSn4", "space_group": "I422", "property": "relaxed structure and formation energy", "method": {"name": "r²SCAN", "program": "dft", "known_error": "On magnetic metals in our tests, it missed measured formation enthalpies by 0.08 eV per atom and volumes by 2% on average. Its competing phases and elements may have used any of our builds. Put on one zero, their energies agreed within 0.13 meV per atom in nine of ten, but about one magnetic run in fifty ended in another state."}, "notes": ["A learned potential took the relaxation's first steps, and DFT finished it. No distortion of lower symmetry was looked for, except any that an order of spins or orbitals brings, so the crystal may be unstable against one.", "The values with spin–orbit coupling rest on a further run, with no atom moved and the spins started along c. All the others leave it out.", "The hull is built from a list of measured and predicted phases of these elements, in the same method. Most of those were relaxed by a learned potential and then loosely by DFT, which in a few left the potential's cell as it was.", "In our tests the cohesive energies of 22 transition metals missed by 0.4 eV per atom on average, and a compound carries its elements' errors in proportion.", "The states at the Fermi level are averaged over about 0.1 eV.", "The formation energy is relative to antiferromagnetic δ-Mn (lower in r²SCAN than its usual form), fcc Rh and grey Sn.", "Our list of phases has no other structure of this formula, so none was compared.", "r²SCAN puts grey tin, the reference for Sn, about 0.1 eV per atom too far below white tin, the metal (against the real difference in Mehl et al., arXiv:2010.07168). So a metal's formation energy can be about 0.1 eV too high for each Sn atom, as our fit to measured intermetallics also finds, with a wide scatter. That changes its energy above the hull only where elemental Sn is a competing phase.", "r²SCAN can give a metal moments that are too large, or that the real one lacks, and can choose the wrong order."], "values": {"formation_energy_eV_per_atom": -0.158, "energy_above_hull_meV_per_atom": 63, "cohesive_energy_eV_per_atom": 3.78, "band_gap_eV": 0.0, "states_at_fermi_level_per_eV_per_atom": 0.32, "unenhanced_sommerfeld_coefficient_mJ_per_K2_per_mol_of_atoms": 0.75, "density_g_per_cm3": 8.68, "volume_Å3_per_atom": 20.18, "magnetic_order": "antiferromagnetic", "kind_of_order_is_decided_in_this_method": true, "net_moment_μB_per_formula_unit": 0.0, "formation_energy_with_spin_orbit_eV_per_atom": -0.153, "band_gap_with_spin_orbit_eV": 0.0, "states_at_fermi_level_with_spin_orbit_per_eV_per_atom": 0.32, "dimensions_of_bonding": 3, "is_polar": false, "nearest_neighbours_Å": {"Mn–Rh": 2.75, "Mn–Sn": 2.85}, "neighbours": {"Mn": "2 Rh at 2.75 Å and 8 Sn at 2.85 Å", "Rh": "2 Mn at 2.75 Å and 8 Sn at 2.85 Å", "Sn": "2 Mn at 2.85 Å, 2 Rh at 2.85 Å and 11 Sn at 3.00 to 3.52 Å"}, "lowest_mixture_of_other_formulas": [{"formula": "RhSn2", "space_group": "Fm-3m", "share_of_atoms": 0.5, "formation_energy_eV_per_atom": -0.407, "structure_is_by_analogy": true}, {"formula": "Mn3Sn2", "space_group": "Pnma", "share_of_atoms": 0.278, "formation_energy_eV_per_atom": -0.062, "structure_is_from": "the Materials Project"}, {"formula": "Sn", "share_of_atoms": 0.222}], "energy_above_that_mixture_meV_per_atom": 63}, "structure": {"cell": {"a": 6.63, "c": 5.51}, "sites": [["Mn", "2a", 0, 0, 0], ["Rh", "2b", 0, 0, 0.5], ["Sn", "8j", 0.3398, 0.8398, 0.25]], "relaxed_in": "r²SCAN", "before_relaxation": {"source": "a calculated one from the Open Quantum Materials Database", "space_group": "I422", "cell": {"a": 6.622, "c": 5.582}, "sites": [["Mn", "2a", 0, 0, 0], ["Rh", "2b", 0, 0, 0.5], ["Sn", "8j", 0.338, 0.838, 0.25]]}}, "run_times": {"relaxation_and_ground_state": ["The learned potential PET-OMat, first guess at the structure, which DFT may not use (6 atoms): 8 s on 4 vCPUs (AMD EPYC).", "r²SCAN single point, 6 runs (spin-polarised): from 10 s (6 atoms, 5×5×5 k-mesh) to 28 s (12 atoms, 180 k-points, light settings) on 4 vCPUs (AMD EPYC), summing to 1.7 min.", "r²SCAN single point, 5 runs (spin-polarised): from 12 s (12 atoms, 180 k-points, light settings) to 26 s (24 atoms, 108 k-points, light settings) on 16 vCPUs (AMD EPYC), summing to 91 s.", "r²SCAN relaxation, 4 runs (spin-polarised): from 11 s (6 atoms, 7×7×7 k-mesh, 5 steps) to 23 s (12 atoms, 360 k-points, 4 steps) on 16 vCPUs (AMD EPYC), summing to 60 s.", "r²SCAN single point with band energies (12 atoms, 360 k-points, bands at 108 k-points, spin-polarised): 32 s on 16 vCPUs (AMD EPYC).", "r²SCAN single point with density of states (12 atoms, 108 k-points, 864-point k-mesh for the density of states, spin-polarised): 22 s on 16 vCPUs (AMD EPYC).", "r²SCAN+SOC single point with density of states (12 atoms, 108 k-points, 864-point k-mesh for the density of states): 46 s on 16 vCPUs (AMD EPYC).", "Together these used 74 vCPU-minutes."]}}